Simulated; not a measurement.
{"formula": "TlZnCrF6", "space_group": "P312", "property": "magnetocrystalline anisotropy and orbital moments", "method": {"name": "r²SCAN with spin–orbit coupling, in the projected form, by second variation", "program": "dft", "known_error": "On insulators with first-row d³ or high-spin d⁵ ions in our tests, it missed the measured anisotropy by up to 0.35 meV per magnetic atom. On eight of those in the DFT code, second variation missed by up to 0.13 meV, which was half of that crystal's measured value, and gave the wrong sign for one with a tiny anisotropy. r²SCAN has no unique form for spins that can tilt. On 60 random magnets with small cells, in the DFT code but with older PAW data and coarser k-meshes, the spin–orbit part in its multicollinear form, which we trust less, differed from the projected form's by a median of 21%, and had the other sign for 6. In the projected form, second variation came within 10% of self-consistent runs for 56 of the 58 of those that had both."}, "notes": ["These values belong to the calculated collinear order, which may well not be the real one, and another order would have others.", "With so heavy an element, second variation can be a third off a self-consistent result.", "The anisotropy is for 0 K, and includes the dipolar energy. We haven't tested the orbital moments against measurements.", "The remaining notes are on the crystal's structure and ground state.", "In our tests on five chlorides and bromides, the gap in r²SCAN with a U was up to 1.5 eV too narrow. We have tested no fluoride, whose gap may be several eV too narrow.", "r²SCAN+U can choose the wrong magnetic order, or give one to a crystal that really has none."], "caution": "Some of these results are doubtful; see the notes after them.", "values": {"anisotropy_constant_MJ_per_m3": 0.012, "anisotropy_energy_meV_per_magnetic_atom": 0.011, "easy_axis": "c", "direction_is_clear_of_the_known_error": false, "spin_magnetisation_T": 0.24, "orbital_moments_μB": {"spins along c": {"Cr": -0.026}, "spins along [1 −1 0]": {"Cr": -0.026}}}, "structure": {"cell": {"a": 5.283, "c": 6.056}, "sites": [["Tl", "1a", 0, 0, 0], ["Zn", "1d", "1/3", "2/3", 0.5], ["Cr", "1f", "2/3", "1/3", 0.5], ["F", "6l", 0.3824, 0.0167, 0.3232]], "relaxed_in": "r²SCAN+U (U = 1 eV on Cr)", "starting_structure": "a calculated one from the Alexandria database"}, "ground_state": {"method": "r²SCAN+U", "program": "dft", "energy_above_hull_meV_per_atom": 20, "magnetic_order": "ferromagnetic", "kind_of_order_is_decided_in_this_method": false}, "notes_on_the_results": {"notes": ["Spin–orbit coupling is added to the collinear state by second variation. In r²SCAN the spin moments within atomic spheres are Cr 2.41 μB. This calculation leaves out the U, so its moments and gap differ from the ground state's. Without spin–orbit coupling, and on a rough k-mesh, the gap is about 3.4 eV.", "The easy axis comes out as c. Spins at right angles to it, along [1 −1 0], cost 0.0111 meV per magnetic atom more, so K = 0.0122 MJ/m³, to within about 0.0023 from the k-points and their smearing. K is less than semilocal functionals usually miss by in an insulator, so which direction is easier isn't settled.", "In meV per magnetic atom, the energy along [1 −1 0] less that along c is made of +0.0177 from spin–orbit coupling in second variation and −0.0065 from the dipolar fields between the atoms (without a sample's shape). Half the change in each element's spin–orbit energy is Tl −0.0026, Zn +0.0001, Cr +0.0185, F +0.0015. That splits what two elements cause together equally between them, and would add up to the first part if second order were exact.", "Orbital moments are means over a site's atoms, projected on orthogonalised (Löwdin) atomic orbitals, in second variation, and positive where parallel to the atom's spin.", "The anisotropy field 2|K|/M would be 0.128 T and the hardness 0.52, but no field, magnetic hardness or energy product is given as a value, since K's sign isn't settled.", "The dipolar part is summed over the spin density of the run without spin–orbit coupling. It leaves out each atom's field on itself, taking an atom to be all the points that lie nearest to it. With touching spheres as the atoms, it would be −0.0042 meV per magnetic atom, in place of −0.0065.", "In its projected form, r²SCAN sees the spin density only along the direction that is being tested, so a tilt of the spins away from that direction has no exchange field.", "The finest k-mesh has 648 points, with a smearing of 0.05 eV. The directions are compared by their free energies at that smearing. The PAW data and the cutoff, of 627 eV, are the defaults of the DFT code.", "The remaining notes are on the crystal's structure and ground state.", "The magnetic order is undecided, since the lowest states are too close to rank with confidence.", "The gap depends on the order: in r²SCAN+U and on the same k-points, another state, with opposed spins and no net moment, has a gap that is 0.27 eV wider."]}, "run_times": {"this_property": ["r²SCAN single point (9 atoms, 81 k-points, spin-polarised): 17 s on 4 vCPUs (Intel Xeon).", "NumPy and SciPy, dipolar sum over the spin density: 8 s on 4 vCPUs (Intel Xeon).", "r²SCAN single point with force-theorem magnetic anisotropy, continued from the converged state (9 atoms, 81 k-points, 648-point k-mesh for the non-self-consistent bands, spin-polarised): 1.8 min on 4 vCPUs (Intel Xeon).", "Together these used 8.7 vCPU-minutes."]}}